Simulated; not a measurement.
{"material": "amorphous Si₅₄Mg₂₆Ti₂₀ oxide", "family": "silicate glasses and oxynitrides", "design": {"base": "Si", "second": "Ti", "second_percent": 20, "third": "Mg", "third_percent": 26, "fourth": null, "fourth_percent": 0, "nitrogen": 0}, "nominal_atomic_percent": {"Mg": 9.49, "O": 63.5, "Si": 19.71, "Ti": 7.3}, "method": "One cell of this glass, which learned potentials quenched from the melt and DFT then relaxed. One cell's values scatter about the glass's. Springs kept the hot anions from pairing. So fast a quench leaves more disorder than a real glass has, and the composition may really crystallise or unmix. VASP then calculated the cells in r²SCAN+rVV10 at one k-point, without spin. A cell counts as relaxed if no force is over 0.15 eV/Å. A learned potential proposes how the ions follow a strain or a field, and directions in which it slides are pinned. That can leave one cell's modulus a fifth too high. The moduli are Voigt's averages, an upper bound. Neighbours are counted within 1.32 times the cation's usual distance to its three nearest anions, and their means are over the cations. The mean bond length averages each kind of bond's median. The formation energy is from the elements' crystals and molecules, whose runs had their own cutoff and k-meshes, with no correction. The electrons' responses are plain r²SCAN's. The spectrum is of independent electrons on a finer mesh, with the empty bands raised by HSE06's shift. Tauc's line is fitted where α is 30,000 to 200,000 per cm, and no gap is given where it ends well below the cells' lowest transitions. The index is at 633 nm, from ε∞ in a finite field, with that spectrum's dispersion.", "check_against_measurements": {"summary": "Against measurements on dense films and bulk glasses of oxides and oxynitrides, this method's mean error, and its root-mean-square error in a change, were: density 1% low and 5% (45 cases); Young's modulus 18% low and 21% (29 cases); index 1% high and 3% (34 cases); dielectric constant κ 3% low and 37% (76 cases); Tauc gap 13% low and 23% (31 cases, and 1 with no value). Over amorphous materials of all sorts, they were 1% high and 2% for 50 bond lengths, and 1% high and 13% for 53 coordination numbers. No formation energy or thermal conductivity was compared.", "properties": {"density": {"bar": "met", "least_change_taken_as_resolved": "12%"}, "Young's modulus": {"bar": "missed, with an error in a change of 21% (23% among films), against a bar of 11% and 64% for predicting no change", "least_change_taken_as_resolved": "26%"}, "refractive index": {"bar": "missed, with an error in a change of 4.1% among films, against a bar of 3.5% and 19% for predicting no change", "least_change_taken_as_resolved": "7%"}, "dielectric constant κ": {"bar": "missed, with an error in a change of 37% (45% among films), against a bar of 15% and 90% for predicting no change", "least_change_taken_as_resolved": "45%"}, "Tauc gap": {"bar": "missed, with an error in a change of 23%, against a bar of 9% and 39% for predicting no change", "least_change_taken_as_resolved": "26%"}, "mean bond length": {"bar": "missed, with an error in a change of 2.7% among films, against a bar of 2% and 22% for predicting no change", "least_change_taken_as_resolved": "4%"}, "mean coordination number": {"bar": "missed, with an error in a change of 13% (15% among films), against a bar of 10% and 69% for predicting no change", "least_change_taken_as_resolved": "17%"}}}, "atoms_in_the_cell": {"Mg": 10, "O": 64, "Si": 20, "Ti": 7}, "density_g_per_cm3": 2.693, "youngs_modulus_gpa": 84.195, "mean_coordination": 4.378, "mean_bond_length_angstrom": 1.807, "formation_energy_ev_per_atom": -3.03, "static_dielectric_constant": 7.06, "refractive_index": 1.668, "tauc_gap_ev": 4.564, "bulk_modulus_gpa": 55.095, "shear_modulus_gpa": 33.805, "electronic_dielectric_constant": 2.716, "hse06_gap_between_levels_at_gamma_ev": 3.995, "failures": [], "structure_from_the_learned_potential": {"cubic_cell_side_angstrom": 11.056, "positions_angstrom": {"Mg": [[9.076, 7.894, 10.005], [7.009, 5.762, 8.856], [5.582, 2.641, 1.636], [8.883, 3.497, 2.18], [2.394, 6.342, 5.463], [10.849, 9.013, 1.723], [9.859, 6.264, 6.962], [1.099, 8.902, 5.608], [5.631, 3.04, 9.137], [4.786, 0.993, 5.945]], "O": [[4.644, 3.148, 10.942], [9.695, 8.017, 2.908], [9.078, 6.915, 5.256], [10.351, 3.145, 7.832], [5.604, 9.261, 2.487], [3.601, 0.167, 3.553], [1.049, 3.618, 5.847], [1.383, 1.385, 3.231], [1.577, 7.723, 4.181], [0.844, 7.242, 1.745], [4.133, 2.149, 7.831], [5.274, 6.656, 2.932], [7.198, 7.634, 9.504], [7.951, 3.373, 3.986], [7.951, 10.317, 6.642], [10.237, 7.639, 8.48], [3.03, 1.812, 5.429], [0.87, 2.352, 0.802], [6.675, 5.433, 5.268], [10.781, 4.538, 1.644], [10.459, 10.951, 7.45], [6.048, 8.533, 6.479], [6.225, 4.992, 10.38], [3.278, 8.104, 2.054], [1.607, 10.663, 5.237], [1.293, 9.201, 7.979], [6.096, 9.877, 10.437], [7.663, 8.926, 4.392], [3.677, 4.621, 5.97], [7.545, 2.748, 0.91], [3.283, 7.837, 6.383], [3.991, 0.358, 9.85], [5.123, 0.59, 1.18], [10.211, 3.748, 10.33], [4.204, 10.674, 7.324], [4.961, 3.942, 3.132], [4.668, 8.181, 8.994], [9.93, 1.987, 2.531], [0.02, 11.002, 1.384], [1.937, 0.729, 8.111], [6.259, 1.498, 3.176], [1.656, 6.728, 9.093], [9.46, 6.609, 0.345], [9.742, 9.346, 0.089], [1.555, 4.686, 10.747], [9.059, 0.868, 10.747], [8.201, 0.801, 4.713], [5.996, 4.399, 7.676], [8.718, 5.485, 2.867], [9.681, 4.496, 5.757], [0.342, 10.922, 9.871], [5.375, 7.654, 0.442], [10.287, 1.748, 5.638], [10.149, 9.428, 5.095], [6.156, 2.435, 5.625], [2.043, 4.169, 8.196], [0.738, 6.972, 6.622], [2.833, 5.786, 3.315], [4.042, 5.385, 1.105], [5.773, 10.646, 4.951], [3.821, 5.362, 9.607], [8.08, 2.896, 9.287], [8.866, 5.248, 8.415], [6.447, 1.302, 10.044]], "Si": [[9.397, 3.821, 8.941], [10.24, 10.852, 10.976], [6.879, 9.636, 5.623], [4.334, 5.319, 2.692], [0.743, 7.635, 8.123], [3.533, 0.707, 8.347], [4.718, 4.766, 10.837], [0.271, 1.487, 2.075], [9.153, 8.306, 4.402], [5.371, 0.226, 10.696], [10.568, 3.187, 6.216], [7.869, 1.956, 10.622], [2.24, 5.241, 9.394], [2.289, 0.735, 4.398], [0.374, 3.822, 0.341], [7.211, 1.994, 4.388], [2.115, 7.221, 2.773], [4.906, 7.912, 1.962], [5.857, 8.303, 10.097], [0.707, 10.728, 8.318]], "Ti": [[10.121, 6.306, 1.847], [4.439, 8.747, 7.278], [9.484, 0.04, 5.87], [2.62, 3.305, 6.676], [5.253, 10.939, 3.021], [8.35, 5.165, 4.586], [5.577, 4.241, 5.987]]}}, "structure_relaxed_by_dft": {"cubic_cell_side_angstrom": 11.009, "positions_angstrom": {"Mg": [[9.015, 7.889, 9.961], [7.003, 5.727, 8.829], [5.531, 2.601, 1.644], [8.825, 3.49, 2.147], [2.351, 6.291, 5.428], [10.87, 8.984, 1.75], [9.825, 6.247, 6.924], [1.16, 8.859, 5.591], [5.644, 3.023, 9.088], [4.792, 1.007, 5.961]], "O": [[4.622, 3.108, 10.88], [9.651, 7.992, 2.865], [9.063, 6.878, 5.209], [10.33, 3.115, 7.768], [5.601, 9.197, 2.482], [3.561, 0.12, 3.558], [1.069, 3.661, 5.789], [1.399, 1.448, 3.243], [1.507, 7.679, 4.126], [0.834, 7.183, 1.681], [4.141, 2.159, 7.805], [5.249, 6.594, 2.935], [7.145, 7.6, 9.447], [7.907, 3.365, 3.953], [7.94, 10.259, 6.635], [10.182, 7.631, 8.445], [3.044, 1.827, 5.417], [0.898, 2.354, 0.81], [6.641, 5.443, 5.244], [10.723, 4.529, 1.647], [10.382, 10.95, 7.464], [6.005, 8.489, 6.454], [6.224, 4.95, 10.353], [3.261, 8.048, 2.048], [1.558, 10.658, 5.252], [1.287, 9.194, 7.938], [6.021, 9.814, 10.4], [7.639, 8.893, 4.371], [3.678, 4.636, 5.945], [7.496, 2.712, 0.9], [3.209, 7.86, 6.28], [3.927, 0.365, 9.832], [5.085, 0.582, 1.196], [10.173, 3.698, 10.282], [4.167, 10.638, 7.306], [4.922, 3.883, 3.173], [4.598, 8.134, 8.929], [9.877, 1.987, 2.506], [0.055, 10.963, 1.408], [1.91, 0.787, 8.068], [6.229, 1.475, 3.173], [1.66, 6.742, 9.078], [9.383, 6.529, 0.279], [9.738, 9.283, 0.12], [1.548, 4.694, 10.712], [9.036, 0.844, 10.702], [8.187, 0.789, 4.708], [5.996, 4.39, 7.646], [8.63, 5.477, 2.811], [9.634, 4.47, 5.703], [0.383, 10.873, 9.861], [5.331, 7.575, 0.431], [10.311, 1.732, 5.562], [10.133, 9.379, 5.08], [6.156, 2.423, 5.628], [2.026, 4.187, 8.159], [0.741, 6.941, 6.604], [2.798, 5.737, 3.313], [4.018, 5.311, 1.123], [5.749, 10.612, 4.957], [3.823, 5.357, 9.575], [8.048, 2.851, 9.219], [8.849, 5.213, 8.363], [6.412, 1.265, 9.987]], "Si": [[9.371, 3.78, 8.884], [10.224, 10.796, 10.957], [6.86, 9.596, 5.614], [4.302, 5.259, 2.711], [0.737, 7.628, 8.097], [3.504, 0.731, 8.326], [4.708, 4.728, 10.796], [0.285, 1.502, 2.085], [9.132, 8.277, 4.369], [5.316, 0.219, 10.663], [10.548, 3.178, 6.151], [7.834, 1.919, 10.567], [2.239, 5.25, 9.365], [2.28, 0.752, 4.403], [0.377, 3.814, 0.345], [7.191, 1.98, 4.379], [2.084, 7.161, 2.737], [4.89, 7.851, 1.959], [5.79, 8.246, 10.039], [0.699, 10.718, 8.292]], "Ti": [[10.036, 6.289, 1.797], [4.387, 8.722, 7.218], [9.476, 0.039, 5.85], [2.621, 3.323, 6.646], [5.226, 10.868, 3.031], [8.302, 5.155, 4.539], [5.569, 4.231, 5.96]]}}, "run_times": ["melt and quench on the learned potential PET-MAD-S 1.6 (with VASP's single points, to correct its pressure), 6 runs (96 to 102 atoms): 3,695 to 6,715 s each on 4 vCPUs (AMD EPYC, Intel Xeon).", "r²SCAN+rVV10 relaxation in VASP, 6 runs (96 to 102 atoms): 386 to 1,273 s each on 16 vCPUs (AMD EPYC).", "r²SCAN response to a field in VASP, 4 runs (96 to 102 atoms): 1,032 to 2,192 s each on 16 vCPUs (AMD EPYC).", "r²SCAN+rVV10 force constants in VASP, 4 runs (96 to 102 atoms): 524 to 1,460 s each on 16 vCPUs (AMD EPYC, Intel Xeon).", "r²SCAN+rVV10 elastic constants in VASP, 5 runs (96 to 102 atoms): 750 to 1,443 s each on 16 vCPUs (AMD EPYC, Intel Xeon).", "HSE06 levels in VASP, 4 runs (96 to 102 atoms): 112 to 184 s each on 16 vCPUs (AMD EPYC, Intel Xeon).", "r²SCAN optical spectrum in VASP, 4 runs (96 to 102 atoms): 537 to 769 s each on 16 vCPUs (AMD EPYC).", "r²SCAN+rVV10 elastic constants in VASP, with no result: 742 s on 16 vCPUs (Intel Xeon)."]}